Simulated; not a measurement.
{"title": "the first reaction of Cl• near the Si–Si back bond of (*Si)₂(*SiCl)SiCl, on Si(100)-(2×1), with one Cl on each dimer atom (doped with As)", "sort": "an etchant's first reaction at a bond", "process": "chemical etching, by neutral molecules or atoms in a vacuum, with no ions, light or solvent", "equation": "the surface + Cl(g) → Cl (on its neighbour Si48), with none of the surface's bonds parted", "notation": "A star marks an atom that is bound to the rest of the solid, a dot a dangling bond, and (g) one molecule or atom in the gas.", "surface": "Si(100)-(2×1), with one Cl on each dimer atom. As took the place of one Si atom below the surface, two bonds from the reacting atom. The cell is neutral.", "molecules": ["Cl, chlorine atom"], "method": {"slab": "The slab was cut from the bulk crystal, with 7 atomic layers and an H-capped back. The lowest 2 layers and their H are held. For this record DFT relaxed all but the 32 held atoms of the slab's 80 (Si₅₅AsH₁₆Cl₈), in a periodic cell of 10.87 by 10.87 Å at 90° (1.18 nm²) that is 27.5 Å high.", "dft": "Plane-wave PAW DFT, with a cutoff of 510 eV (around which the plane waves fade out), a 2×2 mesh of k-points shifted from Γ by 0.5 and 0.5 of a step, Gaussian smearing of 0.01 eV and a dipole correction. Each gas is one molecule in a box, at the same cutoff. Structures were converged on r²SCAN+rVV10's own forces, to 0.03 eV/Å unless a doubt says otherwise, by our optimiser, in which a learned potential only chooses the next point. Each energy is then a single point with a search for lower electronic states, magnetic ones included. The values in HSE06-D3(BJ), rev-vdW-DF2 and RPBE are such single points on r²SCAN+rVV10's structures, and not those methods' own minima or saddles. RPBE has no dispersion term, so can put a state that dispersion binds, as it does a large adsorbed molecule, far too high.", "search": "Paths were searched with the potential PET-MAD (PET-MAD-S 1.6, learned from r²SCAN without spin), with D3(BJ) added. From 3 choices of reacting atoms it relaxed 111 poses with the bonds half made, tried to climb from 5 of them to saddles, and drove the bonds from 10 other starts, and found 12 paths, repeats included. The choices were of these sorts: at the reacting atom; at its neighbour. 4 of the lowest paths were then tried in DFT. The record gives one that runs downhill from the gas if there is one, and otherwise the lowest, preferring those without side reactions. Each saddle has a negative curvature in DFT, and was followed down on both sides. A lower path, or another reaction altogether, may exist. Any barrier between the gas and the path's start wasn't searched for in DFT. Beside those counts, a second search from 23 new starts, with another learned potential, offered DFT one further path. Paths that begin after some other reaction were refused.", "zero_point_terms": "They are harmonic, from the vibrations of 7 atoms at and around the reacting bonds, with all the others held.", "warnings": "The optimiser's points go through the program's interface for dynamics, which can warn of a trajectory's energy whenever the search jumps to an unrelated structure. A real change of electronic state at a given structure shows against its single point, and is then listed as a doubt."}, "known_errors": ["For five abstractions of H from silanes and germane by H or Br atoms in the gas, whose measured activation energies are 0.03 to 0.22 eV, r²SCAN+rVV10 and HSE06-D3(BJ) gave no barrier, and CCSD(T) on r²SCAN+rVV10's paths was 67% too low, so all missed our mark. The highest step of one atom's removal didn't predict the measured activation energies of eight whole etches of Si and SiO₂, and missed our mark. Three of those, all by halogens or their atoms, had a stage for which no path to a stable product was found, and the other five were off by 0.8 eV on average (about 80%).", "In a random 44 steps with a whole barrier, a harder search from another seed moved that by a mean 0.04 eV (3%), and lowered no highest saddle by over 0.05 eV, but in two it found only a barrier 0.3 or 0.5 eV (5 or 48%) higher. Of eight with a partial or stray path, it lowered one by 1.05 eV (75% of those barriers' mean). Of 11 with no barrier, it gave a saddle in one. ", "Energies are electronic ones, extrapolated to no smearing, with no zero-point, thermal or entropy terms and no spin–orbit coupling. They hold for this slab and coverage, and the slab's size wasn't varied for this case.", "Only this bond was searched, so the etchant may react more easily at another. ", "One dopant atom in so small a slab is very heavy doping (about 2% of its Si atoms), with no depletion layer. Where its carrier leaves the band for the reacting site, the k-mesh is coarse: in the DFT code a finer one lowered two such barriers on B-doped Si by 0.09 eV (6%)."], "doubts": ["Semilocal DFT spreads an unpaired electron too widely, which usually lowers a radical's barriers, and can remove them.", "Spin–orbit coupling is left out. It lowers a free halogen atom more than a bound one, so energies from the gas are too low, slightly for Cl and most for I.", "Some of these results are doubtful; see the notes after them."], "reacting_bonds": {"mechanism_searched": "A search for the cleavage of just this bond found no path from the whole etchant and surface. So this one asked only for the radical's binding to either of its atoms, and the equation tells what followed.", "how_the_search_began": "at its neighbour", "bonds_to_form": ["Si48–Cl81"]}, "outcome": "One saddle was found on the path. The path's end is barely a minimum, and would hardly last. The etchant first binds elsewhere (Si45–Cl81), so the path starts from there.", "values": [{"quantity": "barrier, from where the etchant first binds", "definition": "The energy of the saddle less that of the path's start.", "eV": {"r²SCAN+rVV10": 0.02, "HSE06-D3(BJ)": 0.02, "rev-vdW-DF2": 0.01, "RPBE": 0.01}, "agreement": "The slab's 3 methods with dispersion span 0.01 eV.", "zero_point_term_to_add_eV": {"r²SCAN+rVV10": -0.01}}, {"quantity": "saddle's energy from the gas", "definition": "The energy of the saddle less that of the reactants apart. It's negative where the saddle lies below the gas's level.", "eV": {"r²SCAN+rVV10": -2.63, "HSE06-D3(BJ)": -2.61, "rev-vdW-DF2": -2.67, "RPBE": -1.96}, "agreement": "The slab's 3 methods with dispersion agree on the sign, and span 0.06 eV, or 2% of r²SCAN+rVV10's value. RPBE, without dispersion, has the same sign as r²SCAN+rVV10.", "zero_point_term_to_add_eV": {"r²SCAN+rVV10": 0.01}}, {"quantity": "reverse barrier, for a part of the step", "definition": "The energy of the saddle less that of the path's end.", "eV": {"r²SCAN+rVV10": 0.02, "HSE06-D3(BJ)": 0.02, "rev-vdW-DF2": 0.01, "RPBE": 0.01}, "agreement": "The slab's 3 methods with dispersion span 0.01 eV.", "zero_point_term_to_add_eV": {"r²SCAN+rVV10": -0.01}}, {"quantity": "adsorption energy", "definition": "The energy of the adsorbed complex less that of the reactants apart. It's negative where the gas binds, before it reacts. Only places near the reacting sites were searched.", "eV": {"r²SCAN+rVV10": -0.79, "HSE06-D3(BJ)": -0.56, "rev-vdW-DF2": -0.92, "RPBE": -0.63}, "agreement": "The slab's 3 methods with dispersion agree on the sign, and span 0.36 eV, or 46% of r²SCAN+rVV10's value. RPBE, without dispersion, has the same sign as r²SCAN+rVV10.", "zero_point_term_to_add_eV": {"r²SCAN+rVV10": 0.01}}, {"quantity": "reaction energy", "definition": "The energy of the path's end less that of the reactants apart. It's negative where the step releases energy. The product is the minimum in which this path ends, and may not be the lowest.", "eV": {"r²SCAN+rVV10": -2.65, "HSE06-D3(BJ)": -2.63, "rev-vdW-DF2": -2.68, "RPBE": -1.97}, "agreement": "The slab's 3 methods with dispersion agree on the sign, and span 0.05 eV, or 2% of r²SCAN+rVV10's value. RPBE, without dispersion, has the same sign as r²SCAN+rVV10.", "zero_point_term_to_add_eV": {"r²SCAN+rVV10": 0.02}}], "notes": ["In the potential, 4 of the 12 paths that were found reached the product with no saddle.", "No rate is given, since the barrier or the vibrations that were calculated don't support one."], "states": {"about": "All of these are r²SCAN+rVV10's, unless a key names another method. An atom's number is its place in the cell, and a bonded neighbour is any atom within about 1.3 times the sum of the covalent radii, which at a saddle can be a mere contact. Energies count from the surface before the step, with any arriving gas far away. An imaginary wavenumber is from DFT's curvature along a direction that the optimiser's model gave, so its size is a lower limit. Bader's charges are left out where their basins were doubtful, and on a slab with covalent bonds between like atoms, where their signs can mislead. Löwdin's are on another scale, and are too positive by the electrons that their orbitals miss, as their mean shows. Atoms' moments are Hirshfeld's. A slab's gap and edges are those of the whole thin slab at its k-points, surface states and underside included, so they aren't the material's own. Those points omit Γ, so they can overstate even the slab's gap, and serve only to compare states. The dipole is the whole cell's, and is positive where its positive end is on top.", "in_order": [{"state": "the surface before the step", "is": "a minimum", "bonded_neighbours_Å": {"Si48": "Si49 2.34, Si36 2.34, Si56 2.35, Si33 2.37"}, "loewdin_charges_e": {"Si48": -0.01, "mean of all atoms": 0.04}, "gap_eV": {"r²SCAN+rVV10": 0.0, "HSE06-D3(BJ)": 0.0}, "dipole_e_Å": -0.72}, {"state": "the arriving gas", "is": "an atom of Cl", "bonded_neighbours_Å": {"Cl81": "none"}, "loewdin_charges_e": {"Cl81": 0.01, "mean of all atoms": 0.01}, "moments_muB": {"molecule": 1.0, "Cl81": 1.0}}, {"state": "the adsorbed complex", "is": "a minimum off the path, the lowest that was found with the gas whole, which may lie at another site", "energy_eV": -0.79, "lengths_Å": {"Cl81–Cl74": 3.23, "Cl81–Cl73": 3.23}, "bonded_neighbours_Å": {"Cl73": "Si49 2.04", "Cl74": "Si50 2.03", "Cl81": "none"}, "loewdin_charges_e": {"Cl73": -0.11, "Cl74": -0.11, "Cl81": -0.52, "mean of all atoms": 0.04}, "moments_muB": {"cell": 0.0, "Cl81": 0.33}, "gap_eV": {"r²SCAN+rVV10": 0.05, "HSE06-D3(BJ)": 0.05}, "dipole_e_Å": -1.68}, {"state": "the path's start", "is": "a minimum", "energy_eV": -2.65, "lengths_Å": {"Si48–Cl81": 2.9}, "bonded_neighbours_Å": {"Si48": "Si49 2.35, Si56 2.36, Si33 2.38, Si36 2.38", "Cl81": "Si45 2.30"}, "loewdin_charges_e": {"Si48": 0.04, "Cl81": -0.33, "mean of all atoms": 0.04}, "gap_eV": {"r²SCAN+rVV10": 1.24, "HSE06-D3(BJ)": 1.65}, "dipole_e_Å": -0.81, "other_bonds_since_the_reactants": "Si45–Cl81 formed"}, {"state": "the saddle", "is": "a saddle", "energy_eV": -2.63, "lengths_Å": {"Si48–Cl81": 2.56}, "imaginary_wavenumber_per_cm": 68, "bonded_neighbours_Å": {"Si48": "Si49 2.35, Si56 2.36, Si33 2.38, Si36 2.46, Cl81 2.56", "Cl81": "Si48 2.56, Si45 2.58"}, "loewdin_charges_e": {"Si48": 0.12, "Cl81": -0.36, "mean of all atoms": 0.04}, "gap_eV": {"r²SCAN+rVV10": 1.32, "HSE06-D3(BJ)": 1.74}, "dipole_e_Å": -0.82, "other_bonds_since_the_reactants": "Si45–Cl81 formed"}, {"state": "the path's end", "is": "a minimum", "energy_eV": -2.65, "lengths_Å": {"Si48–Cl81": 2.3}, "bonded_neighbours_Å": {"Si48": "Cl81 2.30, Si49 2.35, Si56 2.36, Si33 2.39, Si36 2.57", "Cl81": "Si48 2.30"}, "loewdin_charges_e": {"Si48": 0.19, "Cl81": -0.33, "mean of all atoms": 0.04}, "gap_eV": {"r²SCAN+rVV10": 1.24, "HSE06-D3(BJ)": 1.65}, "dipole_e_Å": -0.81}]}, "structures": {"about": "Positions in Å of the reacting groups and the atoms that hold them, with the vacuum along +z. The minima and saddles are r²SCAN+rVV10's. The slab is periodic in its plane, so two bonded atoms may be printed a cell apart.", "the path's start": "Si33 0.00 5.44 12.52; Si36 2.69 2.73 12.28; Si45 -1.24 6.70 14.12; Si48 1.40 4.02 13.81; Si49 3.26 4.89 14.95; Si56 0.53 2.16 14.97; Cl81 -0.10 5.55 15.76", "the saddle": "Si33 0.00 5.44 12.49; Si36 2.64 2.78 12.34; Si45 -1.33 6.78 13.94; Si48 1.32 4.10 13.95; Si49 3.28 4.89 14.98; Si56 0.52 2.14 15.00; Cl81 0.00 5.43 15.69", "the path's end": "Si33 0.00 5.43 12.51; Si36 2.59 2.83 12.39; Si45 -1.40 6.85 13.81; Si48 1.24 4.17 14.12; Si49 3.30 4.89 15.01; Si56 0.53 2.12 15.02; Cl81 0.10 5.32 15.76"}, "notes_on_the_results": {"doubts": ["Another proposed path, which might be lower, came to nothing in DFT. The etchant had already reacted where the path began."]}, "run_times": ["r²SCAN+rVV10 relaxation, with the learned potential PET-MAD choosing the steps, 6 runs (80 to 81 atoms): 111 to 1,146 s each on 16 vCPUs (AMD EPYC, Intel Xeon).", "r²SCAN+rVV10 single point, with a search for lower electronic states, 9 runs (80 to 81 atoms): 70 to 440 s each on 16 vCPUs (AMD EPYC, Intel Xeon).", "search for the step's paths with the learned potential PET-MAD and D3(BJ), 2 runs (81 atoms): 754 to 2,747 s each on 16 vCPUs (AMD EPYC).", "starts for a second search with the learned potential PET-MAD and D3(BJ), 2 runs (81 atoms): 79 to 222 s each on 8 vCPUs (AMD EPYC, Intel Xeon).", "searches for saddles and their ends with a learned potential, and not DFT, 2 runs (81 atoms): 18 to 60 s each on one shared H100.", "r²SCAN+rVV10 relaxation of a molecule in the DFT code, with the learned potential PET-MAD choosing the steps (1 atoms): 75 s on 8 vCPUs (AMD EPYC).", "r²SCAN+rVV10 single point of a molecule in the DFT code, with a search for lower electronic states (1 atoms): 127 s on 8 vCPUs (AMD EPYC).", "r²SCAN+rVV10 search for saddles and their ends in the DFT code, with the learned potential PET-MAD choosing the steps, 2 runs (81 atoms): 1,620 to 16,938 s each on 16 vCPUs (AMD EPYC, Intel Xeon).", "search for the lowest product with the learned potential PET-MAD and D3(BJ) (81 atoms): 119 s on 16 vCPUs (Intel Xeon).", "single points on a second search's paths with the learned potential PET-MAD and D3(BJ) (81 atoms): 35 s on 4 vCPUs (Intel Xeon).", "rev-vdW-DF2 single point of a molecule in the DFT code, with a search for lower electronic states (1 atoms): 102 s on 8 vCPUs (AMD EPYC).", "RPBE single point of a molecule in the DFT code, with a search for lower electronic states (1 atoms): 35 s on 8 vCPUs (AMD EPYC).", "HSE06-D3(BJ) single point of a molecule in the DFT code, with a search for lower electronic states (1 atoms): 33 s on 8 vCPUs (AMD EPYC).", "rev-vdW-DF2 single point, with a search for lower electronic states, 2 runs (80 to 81 atoms): 99 to 130 s each on 16 vCPUs (AMD EPYC, Intel Xeon).", "RPBE single point, with a search for lower electronic states, 2 runs (80 to 81 atoms): 64 to 75 s each on 16 vCPUs (AMD EPYC, Intel Xeon).", "HSE06-D3(BJ) single point, with a search for lower electronic states, 2 runs (80 to 81 atoms): 21 to 26 s each on one H100.", "rev-vdW-DF2 single points on 3 structures in the DFT code, with a search for lower electronic states (81 atoms): 295 s on 16 vCPUs (Intel Xeon).", "RPBE single points on 3 structures in the DFT code, with a search for lower electronic states (81 atoms): 129 s on 16 vCPUs (Intel Xeon).", "HSE06-D3(BJ) single points on 3 structures in the DFT code, with a search for lower electronic states (81 atoms): 821 s on 16 vCPUs (AMD EPYC).", "r²SCAN+rVV10 force constants by finite differences in the DFT code, 5 runs (80 to 81 atoms): 555 to 1,441 s each on 16 vCPUs (AMD EPYC 9755, Intel Xeon 6975P-C).", "r²SCAN+rVV10 force constants by finite differences in the DFT code (1 atoms): 80 s on 8 vCPUs (AMD EPYC).", "search for open lines to the bond with the learned potential PET-MAD and D3(BJ) (81 atoms): 599 s on 16 vCPUs (AMD EPYC).", "r²SCAN+rVV10 search for a direct attack in the DFT code, with the learned potential PET-MAD choosing the steps, 7 runs (81 atoms): 982 to 3,315 s each on 16 vCPUs (AMD EPYC, Intel Xeon)."]}